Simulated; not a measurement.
{"formula": "Rb2ZnCl4", "space_group": "Pnma", "property": "lattice thermal conductivity", "of": {"temperature_K": 600}, "method": {"name": "the phonons' Boltzmann equation by relaxation times, with three-phonon and isotope scattering, and wave-like tunnelling between branches, on forces from r²SCAN+rVV10", "program": "The DFT code and phono3py 4.13, with our own scripts for the force constants", "known_error": "In our tests near 300 K, some in PBEsol, crystals that were too anharmonic for this method or had imaginary modes came out at 0.3 to 4 times the measured value."}, "notes": ["The crystal is taken as perfectly ordered, and any mixing of its elements on one kind of site, as in a solid solution, would usually lower the conductivity, and greatly if their masses differ widely.", "An element's sites are numbered in the order in which the structure lists them.", "Wavevectors q are in the reciprocal axes of the conventional cell.", "The remaining notes are on the crystal's structure and ground state.", "The gap of a halide in r²SCAN+rVV10 is typically 25 to 35% too narrow, by our tests."], "caution": "Some of these results are doubtful; see the notes after them.", "structure": {"cell": {"a": 9.227, "b": 7.094, "c": 12.514}, "sites": [["Rb", "4c", 0.0199, 0.25, 0.1743], ["Rb", "4c", 0.3728, 0.25, 0.9134], ["Zn", "4c", 0.2737, 0.25, 0.5766], ["Cl", "4c", 0.0163, 0.25, 0.9088], ["Cl", "4c", 0.1851, 0.25, 0.4077], ["Cl", "8d", 0.1758, 0.5061, 0.6543]], "relaxed_in": "r²SCAN+rVV10", "starting_structure": "a calculated one from the Materials Project"}, "values": {"conductivity_W_per_m_K": null}, "ground_state": {"method": "r²SCAN+rVV10", "program": "dft", "energy_above_hull_meV_per_atom": 0, "magnetic_order": "none"}, "notes_on_the_results": {"notes": ["The conductivity isn't settled, since the fitted force constants give imaginary phonons, among them one of 9i cm⁻¹ at q = (1/3, 0, 0) (in the Brillouin zone of Pnma), with 86% of its kinetic energy on Cl (47% on Cl3 and 25% on Cl2) and 11% on Rb, which may be the fit's error or a real instability.", "With the imaginary modes simply left out, phono3py gives 0.24 W/(m K) at 600 K, as a mean over directions, with principal values from 0.23 to 0.25. That is by relaxation times and tunnelling, and without four-phonon scattering. It may be far off, and counts as no value. In our test in DFT, five real crystals with modes of up to 110i cm⁻¹ came out at 0.3 to 1.9 times their measured conductivities.", "Its harmonic spectrum, by frozen waves, leaves it unsettled whether any mode is imaginary. The lowest came out at 8i cm⁻¹ at q = (1/3, 0, 0).", "The remaining notes are on the crystal's structure and ground state.", "The crystal's relaxation began in space group Pna2_1 with 28 atoms in the primitive cell, and ended within 0.03 Å of the higher symmetry of space group Pnma."]}, "run_times": {"this_property": ["Drawing of randomly displaced supercells: 2 s on 4 vCPUs (AMD EPYC).", "r²SCAN+rVV10 single point, 54 runs: from 6 s (84 atoms, 2 k-points) to 43 s (140 atoms, 2 k-points) on 16 vCPUs, summing to 16 min.", "r²SCAN DFPT permittivity and Born charges with their ground state (28 atoms, 12 k-points, further k-points of its own for the field's response): 61 s on 16 vCPUs (Intel Xeon).", "phono3py, harmonic phonons, after a fit of force constants to given forces (28 atoms, 175 q-points): 97 s on 16 vCPUs (Intel Xeon).", "phono3py, phonon Boltzmann transport by relaxation times with three-phonon scattering, after a fit of force constants to given forces (28 atoms, 175 q-points): 2.8 min on 16 vCPUs (Intel Xeon).", "Together these used 5.8 vCPU-hours."]}}